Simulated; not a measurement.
{"material": "amorphous SiO₂/largely crystalline HfO₂ with an oxide layer of 75% Ba and 25% Cs", "family": "dipole layers between amorphous silica and largely crystalline hafnia", "design": {"dopant": "Ba", "codopant": "Cs", "share": 25}, "added_cations_1e14_per_cm2": {"Ba": 5.44, "Cs": 1.81}, "method": "Learned potentials made this structure. NEP89 quenched the two films, and PET-MAD relaxed them, and then, with every mass set to 25 u, melted the middle of the stack at 5000 K, held it at 3200 K for 4.5 ps, cooled it to 1400 K in 9 ps and then to 100 K, and relaxed it. r²SCAN at 500 eV (PAW, Γ point, dipole correction) then relaxed it for up to 12 steps, towards 0.12 eV/Å. Atoms tagged 0 stayed where the potentials put them, and those tagged 2 moved as one body. The undoped stacks' and crystalline oxides' values were calculated beforehand in the DFT code, with the same PAW files. A threshold shift is the vacuum step of a blank, which is the same stack with a layer of HfO₂, less this stack's.", "check_against_measurements": "This method missed its check: for six elements, differences between mean shifts were 0.32 V off, where 0.25 was allowed and predicting no change gives 0.44. That supports a large change's direction, and not its size. The other quantities are unchecked. No measured shift was compared for Ba. No measured shift was compared for Cs.", "limits": "There is no silicon channel, gate metal or fixed charge, and the layer was put at the interface by hand. The potentials have no explicit long-range electrostatics. PET-MAD's energies favour large dipoles more than r²SCAN's do, so it probably exaggerates differences between layers. The slab's free faces can set its gap. The melt's height is fixed by an assumed volume for each oxide, which the added thickness mostly repeats.", "note": "This is one small glass. Its step scatters from glass to glass by 0.6 to 1.2 V, depending on the layer, so only the mean of many is a prediction. A state's shares are as the DFT code divides it among the atoms, and another division would give other shares.", "zero_of_the_shifts": "The blank only adds HfO₂ to HfO₂, which should shift nothing, yet its vacuum step lies 0.26 ± 0.05 V from that of the stack with no layer, for an unknown cause. So the zero of these shifts is unsure by about that much, and those from the blank were mostly more negative than the measured ones.", "threshold_shift_of_all_cells_V": {"mean": -1.542, "standard_error": 0.089, "cells": 127, "mean_from_the_stack_with_no_layer": -1.273}, "r2SCAN": {"vacuum_step_hafnia_less_silica_eV": 0.94, "slab_gap_eV": 3.018, "highest_filled_state_shares": {"Si": 0.0, "O": 0.95, "Hf": 0.04, "Cs": 0.0, "Ba": 0.01}, "lowest_empty_state_shares": {"Si": 0.21, "O": 0.67, "Hf": 0.0, "Cs": 0.01, "Ba": 0.11}, "threshold_shift_V": -2.541, "largest_force_left_eV_per_angstrom": 0.12, "dopants": {"Ba": {"effective_coordination_number": 5.02, "oxygen_bond_angstrom": 2.644, "share_of_its_oxygens_on_Si": 0.54, "share_of_its_oxygens_on_Hf": 0.54}, "Cs": {"effective_coordination_number": 6.52, "oxygen_bond_angstrom": 3.138, "share_of_its_oxygens_on_Si": 0.47, "share_of_its_oxygens_on_Hf": 0.6}}, "Si_O_Si_bridges": 44, "oxygens_on_one_Si": 8, "O_O_bonds": 0}, "structure_from_the_learned_potentials": {"cell_angstrom": [10.5, 10.5, 30.0], "elements": "Si Si Si Si O Si O O O O O O O O Si O Si O O O O Si Si O Si O Si Si O Si O Si O O Si O O Si Si O Si O O O Si O Si O O O O O O O O Si O O O Si O O O O O O Si O O O Si O O O O Hf Hf Hf O O Hf O Hf O Hf O O Hf O O Hf Hf O O Hf Hf O O Hf Hf O O O O Hf O O Hf O Hf O O Hf O O O O O O O Hf O O O O Hf Hf O O O O O Hf Hf O O O O O O O O Hf Hf O Cs O Ba Ba Ba O Cs O O Ba Ba Ba O O", "tags": "101101010100101010011001100100000010100100011100110111110010110101011110122222222111122111122121111111221112212121212212111211212211122212122222111111111111111", "positions_angstrom": [[4.143, 8.372, 15.783], [0.029, 0.477, 6.356], [5.29, 1.264, 11.074], [1.972, 2.32, 10.026], [0.359, 4.674, 5.717], [9.59, 2.588, 11.047], [9.82, 3.483, 7.739], [9.292, 1.139, 11.704], [0.684, 6.24, 7.927], [6.854, 1.051, 11.222], [0.181, 1.954, 5.705], [3.672, 9.9, 8.009], [7.832, 9.432, 12.442], [10.15, 7.222, 5.728], [4.347, 3.884, 9.611], [7.643, 7.976, 5.806], [10.362, 6.129, 9.352], [6.54, 6.491, 7.604], [8.519, 3.264, 5.436], [4.723, 10.418, 10.327], [2.718, 2.798, 13.801], [5.299, 6.483, 8.616], [2.772, 0.63, 7.407], [4.722, 1.353, 12.588], [8.134, 0.038, 11.36], [7.267, 3.893, 7.659], [9.726, 9.904, 8.877], [3.069, 1.594, 12.883], [4.418, 3.445, 8.108], [9.18, 8.419, 6.233], [9.658, 9.838, 5.557], [4.358, 3.107, 6.537], [4.987, 6.878, 5.526], [2.139, 1.494, 8.635], [10.124, 5.204, 12.115], [1.559, 10.446, 6.565], [2.9, 8.313, 14.551], [0.732, 6.16, 6.297], [6.57, 6.749, 6.016], [5.133, 7.974, 9.32], [3.713, 6.039, 6.188], [9.44, 8.628, 7.852], [3.912, 6.239, 7.792], [5.158, 2.764, 10.462], [4.057, 9.215, 9.42], [2.789, 3.761, 10.012], [8.556, 4.02, 8.614], [9.779, 0.637, 7.801], [3.553, 8.895, 17.193], [0.601, 5.686, 13.255], [2.232, 6.563, 5.795], [9.647, 3.58, 12.322], [5.197, 5.3, 9.792], [2.762, 0.099, 13.462], [8.426, 3.161, 10.005], [1.796, 9.346, 13.831], [7.074, 5.351, 5.366], [8.817, 5.601, 8.937], [8.709, 5.983, 12.136], [9.993, 3.36, 6.128], [0.564, 9.93, 9.819], [1.249, 8.785, 12.31], [3.708, 4.437, 5.84], [0.41, 2.499, 10.171], [3.584, 1.677, 6.448], [0.213, 7.522, 10.146], [7.146, 3.866, 6.034], [2.535, 1.526, 11.311], [2.78, 8.597, 10.215], [8.446, 9.986, 9.855], [1.205, 8.691, 10.68], [5.812, 2.971, 5.804], [2.545, 5.573, 18.922], [0.675, 6.547, 24.582], [7.678, 6.546, 24.574], [4.178, 10.428, 23.104], [5.927, 2.592, 24.204], [7.678, 10.429, 23.106], [5.928, 4.063, 22.812], [9.43, 6.591, 22.619], [9.427, 2.592, 24.211], [0.355, 4.412, 17.178], [3.786, 9.55, 19.207], [7.672, 6.872, 16.475], [5.893, 1.369, 20.399], [5.929, 6.59, 22.619], [9.428, 4.063, 22.82], [6.09, 5.425, 16.365], [4.474, 7.854, 20.155], [4.077, 0.087, 20.992], [9.358, 5.973, 17.215], [7.678, 5.177, 23.101], [7.674, 3.74, 24.632], [2.039, 8.406, 19.672], [0.678, 5.179, 23.107], [0.912, 4.277, 19.073], [4.235, 5.378, 20.952], [4.501, 4.37, 17.092], [7.464, 4.048, 19.153], [2.291, 1.588, 20.416], [2.488, 3.045, 18.808], [7.813, 4.326, 17.184], [2.424, 1.343, 22.622], [2.426, 9.316, 22.82], [9.424, 1.084, 20.382], [9.407, 0.339, 18.564], [0.732, 5.717, 20.852], [0.676, 10.43, 23.107], [5.929, 1.34, 22.621], [5.998, 6.691, 20.571], [2.424, 6.594, 22.623], [7.885, 2.483, 20.281], [4.178, 5.178, 23.103], [7.629, 7.779, 20.323], [4.179, 6.544, 24.577], [4.628, 6.834, 15.811], [9.427, 9.314, 22.815], [4.178, 3.737, 24.63], [0.424, 2.654, 20.214], [5.928, 9.312, 22.815], [4.194, 4.11, 19.103], [4.145, 2.59, 20.63], [7.637, 5.285, 20.98], [0.677, 1.297, 24.582], [9.36, 4.948, 19.2], [9.261, 6.557, 20.46], [2.427, 2.591, 24.207], [5.557, 0.059, 18.879], [7.676, 8.988, 24.632], [0.674, 8.989, 24.633], [0.088, 6.888, 16.032], [0.255, 5.109, 10.557], [2.601, 6.776, 20.5], [2.426, 7.842, 24.208], [4.178, 8.986, 24.631], [0.678, 3.74, 24.634], [0.697, 0.218, 21.036], [7.678, 1.297, 24.581], [7.633, 0.116, 20.99], [4.177, 1.295, 24.576], [2.428, 4.064, 22.818], [9.427, 1.343, 22.625], [5.928, 7.84, 24.204], [9.426, 7.841, 24.205], [2.455, 0.454, 18.811], [9.589, 2.228, 15.56], [6.347, 4.67, 14.635], [6.807, 4.385, 12.361], [2.177, 5.282, 15.336], [0.777, 9.196, 17.534], [5.85, 2.842, 18.88], [4.35, 1.568, 16.332], [6.003, 5.542, 18.916], [9.696, 7.386, 18.669], [7.549, 9.179, 18.133], [9.304, 7.724, 14.018], [5.325, 8.954, 12.888], [0.556, 9.658, 14.745], [5.301, 9.337, 15.224]]}, "structure_after_r2SCAN": {"cell_angstrom": [10.5, 10.5, 30.0], "elements": "Si Si Si Si O Si O O O O O O O O Si O Si O O O O Si Si O Si O Si Si O Si O Si O O Si O O Si Si O Si O O O Si O Si O O O O O O O O Si O O O Si O O O O O O Si O O O Si O O O O Hf Hf Hf O O Hf O Hf O Hf O O Hf O O Hf Hf O O Hf Hf O O Hf Hf O O O O Hf O O Hf O Hf O O Hf O O O O O O O Hf O O O O Hf Hf O O O O O Hf Hf O O O O O O O O Hf Hf O Cs O Ba Ba Ba O Cs O O Ba Ba Ba O O", "tags": "101101010100101010011001100100000010100100011100110111110010110101011110122222222111122111122121111111221112212121212212111211212211122212122222111111111111111", "positions_angstrom": [[3.922, 8.145, 15.636], [0.029, 0.477, 6.356], [5.24, 1.234, 11.082], [1.967, 2.309, 10.021], [0.359, 4.674, 5.717], [9.589, 2.551, 11.036], [9.82, 3.483, 7.739], [9.241, 1.123, 11.71], [0.684, 6.24, 7.927], [6.819, 1.082, 11.156], [0.181, 1.954, 5.705], [3.672, 9.9, 8.009], [7.711, 9.439, 12.398], [10.15, 7.222, 5.728], [4.323, 3.875, 9.614], [7.643, 7.976, 5.806], [10.354, 6.115, 9.338], [6.54, 6.491, 7.604], [8.519, 3.264, 5.436], [4.704, 10.372, 10.341], [2.556, 2.722, 13.705], [5.299, 6.483, 8.616], [2.772, 0.63, 7.407], [4.678, 1.306, 12.594], [8.069, 0.044, 11.339], [7.267, 3.893, 7.659], [9.726, 9.904, 8.877], [3.009, 1.52, 12.841], [4.418, 3.445, 8.108], [9.18, 8.419, 6.233], [9.658, 9.838, 5.557], [4.358, 3.107, 6.537], [4.987, 6.878, 5.526], [2.139, 1.494, 8.635], [10.12, 5.183, 12.029], [1.559, 10.446, 6.565], [2.803, 8.183, 14.323], [0.732, 6.16, 6.297], [6.57, 6.749, 6.016], [5.137, 7.973, 9.301], [3.713, 6.039, 6.188], [9.44, 8.628, 7.852], [3.912, 6.239, 7.792], [5.102, 2.731, 10.452], [4.045, 9.197, 9.417], [2.76, 3.76, 9.998], [8.556, 4.02, 8.614], [9.779, 0.637, 7.801], [3.191, 8.634, 16.967], [0.601, 5.746, 13.107], [2.232, 6.563, 5.795], [9.69, 3.561, 12.283], [5.183, 5.292, 9.782], [2.698, 0.021, 13.389], [8.438, 3.127, 9.974], [1.714, 9.268, 13.728], [7.074, 5.351, 5.366], [8.817, 5.601, 8.937], [8.681, 5.91, 11.992], [9.993, 3.36, 6.128], [0.59, 9.911, 9.752], [1.161, 8.772, 12.216], [3.708, 4.437, 5.84], [0.4, 2.432, 10.159], [3.584, 1.677, 6.448], [0.168, 7.514, 10.108], [7.146, 3.866, 6.034], [2.562, 1.459, 11.243], [2.766, 8.54, 10.165], [8.449, 9.989, 9.848], [1.191, 8.661, 10.617], [5.812, 2.971, 5.804], [2.168, 5.274, 18.579], [0.286, 6.203, 24.263], [7.289, 6.203, 24.256], [3.789, 10.084, 22.785], [5.538, 2.248, 23.886], [7.288, 10.086, 22.787], [5.538, 3.719, 22.493], [9.04, 6.248, 22.3], [9.037, 2.248, 23.892], [-0.011, 4.113, 16.886], [3.418, 9.244, 18.974], [7.377, 6.595, 16.139], [5.531, 1.06, 20.1], [5.54, 6.247, 22.3], [9.039, 3.719, 22.502], [5.76, 5.139, 16.121], [4.104, 7.507, 19.811], [3.704, -0.222, 20.698], [9.02, 5.7, 16.928], [7.289, 4.834, 22.783], [7.284, 3.396, 24.313], [1.67, 8.099, 19.435], [0.289, 4.836, 22.788], [0.531, 3.976, 18.788], [3.86, 5.042, 20.619], [4.15, 4.077, 16.786], [7.1, 3.735, 18.846], [1.891, 1.281, 20.121], [2.103, 2.745, 18.507], [7.455, 4.026, 16.865], [2.035, 0.999, 22.303], [2.037, 8.972, 22.502], [9.032, 0.771, 20.08], [8.994, 0.091, 18.224], [0.36, 5.376, 20.525], [0.286, 10.086, 22.789], [5.54, 0.996, 22.303], [5.621, 6.357, 20.265], [2.034, 6.25, 22.305], [7.51, 2.183, 19.983], [3.788, 4.835, 22.784], [7.239, 7.448, 20.038], [3.79, 6.201, 24.258], [4.355, 6.603, 15.651], [9.037, 8.97, 22.497], [3.789, 3.394, 24.311], [0.025, 2.34, 19.889], [5.539, 8.968, 22.496], [3.816, 3.793, 18.819], [3.76, 2.275, 20.312], [7.25, 4.95, 20.656], [0.288, 0.954, 24.263], [8.985, 4.653, 18.882], [8.872, 6.242, 20.169], [2.038, 2.248, 23.889], [5.177, -0.242, 18.589], [7.287, 8.645, 24.313], [0.285, 8.646, 24.314], [-0.191, 6.657, 15.846], [0.28, 5.062, 10.481], [2.23, 6.441, 20.19], [2.037, 7.498, 23.89], [3.789, 8.643, 24.312], [0.288, 3.396, 24.316], [0.3, -0.107, 20.698], [7.288, 0.953, 24.262], [7.251, -0.211, 20.645], [3.787, 0.952, 24.258], [2.038, 3.721, 22.5], [9.038, 0.999, 22.306], [5.539, 7.497, 23.886], [9.037, 7.497, 23.886], [2.09, 0.152, 18.521], [9.41, 1.78, 15.574], [5.923, 4.51, 14.325], [6.838, 4.198, 12.277], [1.99, 5.041, 15.288], [0.409, 8.924, 17.382], [5.479, 2.543, 18.587], [3.962, 1.264, 16.218], [5.651, 5.239, 18.576], [9.297, 7.1, 18.392], [7.152, 8.87, 17.865], [9.224, 7.658, 13.879], [5.227, 8.822, 12.877], [0.471, 9.563, 14.642], [5.168, 9.086, 15.203]]}, "run_times": ["melt and quench of 2 cells with the learned potential PET-MAD, 64 runs (159 atoms): 1,975 to 6,452 s each on 4 vCPUs (AMD EPYC, Intel Xeon).", "r²SCAN relaxation, 127 runs (159 atoms): 155 to 1,009 s each on 16 vCPUs (AMD EPYC, Intel Xeon).", "HSE06 single point, 4 runs (159 atoms): 439 to 896 s each on 16 vCPUs (AMD EPYC, Intel Xeon).", "r²SCAN relaxation (159 atoms): 468 s on 16 vCPUs (AMD EPYC)."]}